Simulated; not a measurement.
{"formula": "Ta5Si3", "space_group": "I4/mcm", "property": "relaxed structure and ground state", "method": {"name": "r²SCAN", "program": "ABINIT 10.8.3", "in_general": "The crystal is relaxed with density functional theory in ABINIT, a plane-wave PAW code, using r²SCAN, a meta-GGA functional, with spin. DFT starts from a learned potential's guess (PET-MAD or PET-OMat) where that lies near the starting structure, and from the starting structure too where the guess goes far. A few collinear magnetic orders are tried wherever a moment survives, and the relaxation keeps the starting symmetry unless such an order lowers it. All this is at 0 K, for perfectly ordered crystals, without zero-point energy, spin–orbit coupling, a Hubbard U or long-range dispersion forces. ABINIT's PAW files are the JTH set, which was made with PBE."}, "values": {"volume_Å3_per_atom": 15.8, "density_g_per_cm3": 12.99, "formation_energy_eV_per_atom": -0.664, "band_gap_eV": 0.0, "magnetic_order": "none"}, "structure": {"cell": {"a": 6.528, "c": 11.864}, "sites": [["Ta", "4c", 0, 0, 0], ["Ta", "16l", 0.1649, 0.6649, 0.1499], ["Si", "4a", 0, 0, 0.25], ["Si", "8h", 0.3704, 0.8704, 0]], "relaxed_in": "r²SCAN", "starting_structure": "a measured one from the Crystallography Open Database", "before_relaxation": {"space_group": "I4/mcm", "cell": {"a": 6.517, "c": 11.873}, "sites": [["Ta", "4c", 0, 0, 0], ["Ta", "16l", 0.166, 0.666, 0.15], ["Si", "4a", 0, 0, 0.25], ["Si", "8h", 0.375, 0.875, 0]]}}, "measured": ["Measured at an unlisted temperature: a = 6.517 Å and c = 11.873 Å (Planseeberichte für Pulvermetallurgie 9, 54, 1961; COD 1528331). The relaxed volume is 0.3% larger. In the measured cell, the relaxed fractional coordinates put every atom within 0.05 Å of its measured place. One Si atom's nearest Si in the measured crystal lies at 2.30 Å, and in the relaxed one those two lie 2.39 Å apart. Either the calculation or the measurement may be at fault, since published coordinates are often much less sure than the cell."], "notes_on_the_results": {"notes": ["Relaxed Ta₅Si₃: space group I4/mcm, 16 atoms in the primitive cell, 15.80 Å³ per atom, 12.99 g/cm³", "Neighbours: Ta1 has 6 Si (4 at 2.56 and 2 at 2.97 Å) and 8 Ta at 3.02 Å. Ta2 has 5 Si (1 at 2.60, 2 at 2.63 and 2 at 2.71 Å) and 10 Ta at 2.85 to 3.45 Å. Si1 has 10 Ta (8 at 2.71 and 2 at 2.97 Å). Si2 has 1 Si at 2.39 Å and 8 Ta (2 at 2.56, 2 at 2.60 and 4 at 2.63 Å).", "Formation energy: −0.664 eV per atom, from bcc Ta (space group Im-3m) and Si (space group Fd-3m).", "Magnetism: no moments. No lower state came from starting with parallel spins.", "Band gap (r²SCAN): none, so it is a metal. The density of states at the Fermi level, averaged over about 0.1 eV, is 0.34 per eV per atom."]}, "run_times": {"this_calculation": ["ABINIT, r²SCAN single point, 4 runs (16 atoms): from 6.2 min (5×5×5 k-mesh, light settings) to 14 min (5×5×5 k-mesh, spin-polarised, light settings) on 16 vCPUs (AMD EPYC), summing to 34 min.", "The learned potential PET-OMat, finite-difference Hessian to precondition DFT's relaxation, 2 runs (16 atoms): 7 to 10 s each on 4 vCPUs (Intel Xeon).", "ABINIT, r²SCAN relaxation, 2 runs (16 atoms): 9.1 min (75 k-points, 3 steps) and 15 min (200 k-points, 2 steps) on 16 vCPUs (AMD EPYC).", "ABINIT, r²SCAN single point with band energies (16 atoms, 200 k-points, bands at 61 k-points): 12 min on 16 vCPUs (AMD EPYC).", "Together these used 19 vCPU-hours."]}}